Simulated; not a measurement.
{"formula": "Sr2RuIrIn4", "space_group": "Amm2", "property": "plasma frequency and Fermi velocity", "method": {"name": "r²SCAN", "program": "The DFT code and BoltzTraP2 26.3.1", "known_error": "In our tests on 28 metals, its plasma frequencies missed the measured ones by 13% in the median and were mostly too high, most of all in the magnets Fe and FeSn, at 1.7 and 2.6 times the measured."}, "notes": ["BoltzTraP2 interpolated the bands from 460 irreducible k-points. The sums over the Fermi surface are at 300 K, without spin–orbit coupling. The plasma frequency is Drude's, unscreened. All electrons are taken to have one mean free path λ, which isn't calculated. Correlations that make electrons heavier are left out."], "structure": {"cell": {"a": 8.019, "b": 4.326, "c": 11.221}, "sites": [["Sr", "2a", 0, 0, 0], ["Sr", "2b", 0.5, 0, 0.1167], ["Ru", "2a", 0, 0, 0.2754], ["Ir", "2b", 0.5, 0, 0.8394], ["In", "4c", 0.1954, 0, 0.7137], ["In", "4c", 0.3024, 0, 0.3995]], "relaxed_in": "r²SCAN", "starting_structure": "a calculated one from the Open Quantum Materials Database"}, "values": {"plasma_frequency_eV": 3.89, "rms_fermi_velocity_1e5_m_per_s": 5.04, "resistivity_times_mean_free_path_1e-16_ohm_m2": 17.8, "lowest_plasma_frequency_eV": 2.16, "highest_plasma_frequency_eV": 4.76, "resistivity_times_mean_free_path_along_best_axis_1e-16_ohm_m2": 11.9, "resistivity_times_mean_free_path_along_worst_axis_1e-16_ohm_m2": 47.9}, "ground_state": {"method": "r²SCAN", "program": "dft", "energy_above_hull_meV_per_atom": 105, "magnetic_order": "none"}, "notes_on_the_results": {"notes": ["The plasma frequency is 4.76 eV along b, 4.24 along a and 2.16 along c, with a root mean square of 3.89. On their own k-mesh, these sums have 0.55 states per eV and atom at the Fermi level.", "The resistivity times λ is 11.9 × 10⁻¹⁶ Ω m² along b, 15.8 along a and 47.9 along c, with a harmonic mean of 17.8."]}, "run_times": {"this_property": ["r²SCAN single point with band energies (8 atoms, 240 k-points, bands at 88 k-points): 35 s on 4 vCPUs (Intel Xeon).", "r²SCAN single point with band energies, 4 runs (8 atoms, 240 k-points): from 13 s (bands at 193 k-points) to 39 s (bands at 460 k-points) on 16 vCPUs, summing to 2.1 min.", "BoltzTraP2, band interpolation and Boltzmann transport, 3 runs (8 atoms, 6 bands): from 3 s (88 irreducible k-points) to 4 s (460 irreducible k-points) on 4 vCPUs (Intel Xeon), summing to 10 s.", "Together these used 37 vCPU-minutes."]}}